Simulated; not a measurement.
{"formula": "CuZrTe2", "space_group": "P2_1/m", "property": "band gap", "method": {"name": "HSE06, without phonons or spin–orbit coupling", "program": "dft", "known_error": "In our tests HSE06 left no gap in two magnets that are measured to have one of about 1 eV or more."}, "notes": ["The calculation keeps the crystal's symmetry, so it could miss a gap that needs orbitals or charges to order, or atoms to pair."], "caution": "The crystal's structure or ground state is in some doubt; see the notes after the results.", "values": {"band_gap_eV": 0.0, "sizes_of_the_largest_moments_within_atomic_spheres_μB": {"Zr": 0.27}}, "structure": {"cell": {"a": 7.066, "b": 4, "c": 7.407, "beta": 109.02}, "sites": [["Cu", "2e", 0.1022, 0.25, 0.0936], ["Zr", "2e", 0.2989, 0.25, 0.5064], ["Te", "2e", 0.002, 0.25, 0.7253], ["Te", "2e", 0.4931, 0.25, 0.2192]], "relaxed_in": "r²SCAN+rVV10", "starting_structure": "a calculated one from the Alexandria database"}, "ground_state": {"method": "r²SCAN+rVV10", "program": "dft", "energy_above_hull_meV_per_atom": 93, "band_gap_eV": 0.0, "band_gap_with_spin_orbit_eV": 0.0, "magnetic_order": "antiferromagnetic"}, "notes_on_the_results": {"notes": ["The remaining notes are on the crystal's structure and ground state.", "DFT often gives a metal weak moments that the real one lacks, so this one's may not be real.", "In its magnetic order, a distortion strains the crystal by up to 0.4% and shifts atoms by up to 0.06 Å, which is averaged out in the structure that is given."]}, "run_times": {"this_property": ["HSE06 single point with band energies (16 atoms, 48 k-points, bands at 10 k-points, spin-polarised): 86 s on 32 vCPUs (AMD EPYC).", "PBEsol+U single point (16 atoms, 8 k-points, spin-polarised): 30 s on 4 vCPUs (Intel Xeon).", "HSE06 single point (16 atoms, 48 k-points, spin-polarised): 54 s on 32 vCPUs (AMD EPYC).", "Together these used 77 vCPU-minutes."]}}